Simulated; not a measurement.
{"material": "Ni(001) on LaAlO₃(10−10) (rhombohedral perovskite structure)", "family": "metal films on oxides and halides", "design": {"metal": "Ni(001)", "substrate": "LaAlO3(10-10)"}, "interface": "Ni(001) on LaAlO₃(10−10) (rhombohedral perovskite structure)", "metal_structure": "fcc", "model": "A clean film on a clean face, at 0 K. It is strained to a common cell with at least six of its atoms to a layer, and never to a smaller one or a multiple of that, even where the two lattices match, so it usually meets the face at many different sites. The work of adhesion is the work to part them, or twice the metal's surface energy if that is less. The contact angle follows from it by the Young–Dupré equation.", "method": "r²SCAN+rVV10 with PAW at 450 eV, in the DFT code. The learned potential PET-MAD searched for the face's reconstruction and the film's placing, and DFT relaxed the lowest that it found, with the ceramic's lower half held and the film's outer layers rigid. There is no dipole correction. Each material's crystal and surface energy, and an insulator's band edges, were calculated once beforehand, and aren't among this design's timed runs.", "check_against_measurements": {"summary": "The work of adhesion was compared with published wetting, mostly read at second hand (Harding 1970, Ogino 1973, Li 1992, Gladkikh 2015, and others). Nearly all is of liquid drops, whose works were divided by 0.78, the median ratio of the liquids' measured tensions to the calculated surface energies. On 46 pairs, changes were 0.73 J/m² off, against 0.84 for predicting none, but changes of substrate alone were no better than predicting none, and Fe, Co and Ni on silica came out about 1 J/m² too low. So the least change is supported only for a change of metal. A single contact angle, fitted to all pairs, does better, at 0.60. Pairs that reacted in the laboratory were left out, though some are allowed here, such as Ti on MgO. The angle was not scored, and the height and the barrier are unchecked. Three pairs that were found later, on Y₂O₃ and BaTiO₃, were missed by 0.4 to 0.6 J/m², and leave those figures nearly as they are. Only 16 of the listed crystals were compared, so the rest are unchecked, as are films of Sb, Bi and compounds.", "properties": {"work of adhesion": {"bar": "missed, with an error in a change of 0.73 J/m² where at most 0.45 was allowed, and 73% of signs right where 80% were needed", "least_change_taken_as_resolved": "0.8 J/m²"}}, "failed": {"a work of adhesion's change between two substrates": "an error in a change of 0.68 J/m², against a bar of 0.45 and 0.60 for predicting no change"}}, "warnings": ["The pair was screened for reactions by a potential with no spin, which can miss this metal's."], "work_of_adhesion_J_per_m2": 1.46, "work_to_part_J_per_m2": 1.46, "work_to_part_before_sides_relax_J_per_m2": 2.36, "work_to_part_by_PET_MAD_J_per_m2": 1.11, "given_back_as_sides_relax_J_per_m2": {"film": 0.31, "ceramic": 0.59}, "contact_angle_degrees": 120, "metal_surface_energy_J_per_m2": 2.91, "ceramic_surface_energy_mean_of_both_faces_J_per_m2": 1.86, "first_layer_above_highest_ceramic_atom_angstrom": 1.49, "first_layer_to_nearest_ceramic_atom": {"Ni–O": {"least_angstrom": 1.92, "mean_angstrom": 2.5, "film_atoms": 12, "film_atoms_near_the_least": 6, "near_means_within_angstrom": 0.35}, "Ni–La": {"least_angstrom": 2.65, "mean_angstrom": 3.29, "film_atoms": 12, "film_atoms_near_the_least": 3, "near_means_within_angstrom": 0.35}, "Ni–Al": {"least_angstrom": 2.44, "mean_angstrom": 3.22, "film_atoms": 12, "film_atoms_near_the_least": 2, "near_means_within_angstrom": 0.35}}, "in_the_top_angstrom_of_a_cell_of_the_bare_face": "2 O and 2 La", "area_angstrom2": 70.0, "film_principal_strains": [0.0279, -0.0553], "angle_as_laid_between_film_shortest_in_plane_bond_and_face_shortest_repeat_degrees": 26.0, "k_mesh": [5, 2, 1], "electron_barrier_with_HSE06_edges_eV": 2.08, "ceramic_HSE06_gap_on_its_mesh_eV": 5.29, "barrier_range_over_the_middle_atoms_eV": 0.46, "barrier_definition": "The bulk's HSE06 conduction edge, lined up on the electrostatic potential at the slab's middle atoms, less the slab's r²SCAN+rVV10 Fermi level. The range is the span of those atoms' line-ups. That span is between single sites of a thin, relaxed slab, and isn't the mean's error. In 173 test designs the innermost atoms alone moved the mean by at most about 0.25 eV.", "bulk_HSE06_and_r2SCAN_edges_seconds_on_16_CPUs": 36, "crystals": ["LaAlO₃ is indexed in R-3c, with a = 5.353 Å, c = 13.077 Å, as DFT relaxed it. It started from the Crystallography Open Database's entry 1521190, which PET-MAD relaxed first."], "structure_relaxed_by_PET_MAD": {"cell_angstrom": [[-2.028, 4.954, 0.0], [-12.102, -4.954, 0.0], [0.0, 0.0, 27.114]], "elements": ["O", "O", "O", "La", "La", "Al", "Al", "O", "O", "O", "O", "O", "O", "La", "La", "Al", "Al", "O", "O", "O", "O", "O", "O", "La", "La", "Al", "Al", "O", "O", "O", "O", "O", "O", "La", "La", "Al", "Al", "O", "O", "O", "O", "O", "O", "La", "La", "Al", "Al", "O", "O", "O", "O", "O", "O", "La", "La", "Al", "Al", "O", "O", "O", "Ni", "Ni", "Ni", "Ni", "Ni", "Ni", "Ni", "Ni", "Ni", "Ni", "Ni", "Ni", "Ni", "Ni", "Ni", "Ni", "Ni", "Ni", "Ni", "Ni", "Ni", "Ni", "Ni", "Ni", "Ni", "Ni", "Ni", "Ni", "Ni", "Ni", "Ni", "Ni", "Ni", "Ni", "Ni", "Ni", "Ni", "Ni", "Ni", "Ni", "Ni", "Ni", "Ni", "Ni", "Ni", "Ni", "Ni", "Ni"], "positions_angstrom": [[-9.143, -3.412, 5.501], [-4.887, 3.45, 5.5], [-2.165, 1.704, 6.619], [-9.204, 1.975, 6.414], [-1.154, -0.43, 6.414], [-4.099, -1.662, 6.667], [-12.167, 0.79, 6.666], [-8.427, -0.256, 6.62], [-12.676, -0.862, 6.94], [-5.618, -0.837, 6.94], [-6.52, 1.701, 7.312], [-11.534, -3.302, 7.31], [-11.018, 1.032, 8.05], [-4.028, 1.285, 8.011], [-10.05, -1.262, 8.011], [-1.026, 2.49, 7.869], [-7.066, -0.016, 7.87], [-3.108, -1.03, 8.05], [-7.554, -1.738, 8.636], [-2.582, 3.373, 8.636], [-1.46, 0.888, 8.992], [-8.498, 0.82, 8.993], [-5.961, 0.223, 9.473], [-11.146, -4.558, 9.594], [-7.12, 2.866, 9.595], [-10.082, 1.654, 9.596], [-2.006, -0.817, 9.596], [-12.173, -1.861, 9.473], [-4.518, 2.408, 10.194], [-9.612, -2.408, 10.194], [-10.56, 0.054, 10.511], [-3.474, -0.028, 10.508], [-2.961, 4.382, 11.11], [-8.03, -0.406, 11.018], [-1.996, 2.091, 11.03], [-5.045, 0.83, 11.067], [-11.1, -1.654, 11.068], [-7.146, -2.718, 11.146], [-11.602, -3.346, 11.735], [-6.615, 1.668, 11.687], [-5.549, -0.796, 11.953], [-12.574, -0.855, 11.942], [-10.054, -1.478, 12.759], [-3.038, -1.201, 12.715], [-11.1, 1.207, 12.721], [-14.169, -0.017, 12.69], [-6.061, -2.5, 12.713], [-4.191, 1.434, 12.705], [-8.513, 0.73, 13.224], [-1.575, 0.888, 13.221], [-2.553, 3.31, 13.477], [-7.546, -1.707, 13.613], [-6.829, 2.75, 14.117], [-12.146, -2.04, 14.098], [-6.062, 0.368, 14.06], [-9.014, -0.745, 14.084], [-2.932, 1.676, 14.076], [-11.124, -4.458, 14.154], [-3.652, 0.245, 14.897], [-10.579, 0.04, 14.83], [-4.431, 1.358, 16.328], [-2.703, -0.582, 16.293], [-2.717, 3.036, 16.313], [-6.169, -0.355, 16.563], [-6.591, 2.8, 16.052], [-9.71, -0.623, 16.363], [-7.744, -2.01, 16.282], [-8.099, 1.1, 16.434], [-11.416, -2.251, 16.549], [-9.348, -3.707, 16.209], [-13.289, -3.682, 16.416], [-13.411, 0.058, 16.014], [-4.591, 2.876, 18.078], [-2.774, 1.238, 18.122], [-0.936, -0.406, 18.095], [-6.284, 1.302, 18.109], [-4.398, -0.472, 18.096], [-9.81, 1.203, 18.101], [-7.974, -0.468, 18.15], [-6.099, -2.112, 18.113], [-11.497, -0.423, 18.084], [-9.6, -2.171, 18.095], [-13.21, -2.009, 18.097], [-11.311, -3.825, 18.164], [-4.517, 1.21, 19.881], [-2.664, -0.441, 19.881], [-2.838, 2.862, 19.881], [-6.196, -0.441, 19.881], [-6.371, 2.862, 19.881], [-9.729, -0.441, 19.881], [-7.876, -2.093, 19.881], [-8.05, 1.21, 19.881], [-11.408, -2.093, 19.881], [-9.555, -3.744, 19.881], [-13.087, -3.744, 19.881], [-13.262, -0.441, 19.881], [-4.605, 2.862, 21.614], [-2.751, 1.21, 21.614], [-0.898, -0.441, 21.614], [-6.284, 1.21, 21.614], [-4.43, -0.441, 21.614], [-9.816, 1.21, 21.614], [-7.963, -0.441, 21.614], [-6.109, -2.092, 21.614], [-11.495, -0.441, 21.614], [-9.642, -2.092, 21.614], [-13.174, -2.092, 21.614], [-11.321, -3.744, 21.614]]}, "structure_relaxed_by_DFT": {"cell_angstrom": [[-2.028, 4.954, 0.0], [-12.102, -4.954, 0.0], [0.0, 0.0, 27.114]], "elements": ["O", "O", "O", "La", "La", "Al", "Al", "O", "O", "O", "O", "O", "O", "La", "La", "Al", "Al", "O", "O", "O", "O", "O", "O", "La", "La", "Al", "Al", "O", "O", "O", "O", "O", "O", "La", "La", "Al", "Al", "O", "O", "O", "O", "O", "O", "La", "La", "Al", "Al", "O", "O", "O", "O", "O", "O", "La", "La", "Al", "Al", "O", "O", "O", "Ni", "Ni", "Ni", "Ni", "Ni", "Ni", "Ni", "Ni", "Ni", "Ni", "Ni", "Ni", "Ni", "Ni", "Ni", "Ni", "Ni", "Ni", "Ni", "Ni", "Ni", "Ni", "Ni", "Ni", "Ni", "Ni", "Ni", "Ni", "Ni", "Ni", "Ni", "Ni", "Ni", "Ni", "Ni", "Ni", "Ni", "Ni", "Ni", "Ni", "Ni", "Ni", "Ni", "Ni", "Ni", "Ni", "Ni", "Ni"], "positions_angstrom": [[-9.143, -3.412, 5.501], [-4.887, 3.45, 5.5], [-2.165, 1.704, 6.619], [-9.204, 1.975, 6.414], [-1.154, -0.43, 6.414], [-4.099, -1.662, 6.667], [-12.167, 0.79, 6.666], [-8.427, -0.256, 6.62], [-12.676, -0.862, 6.94], [-5.618, -0.837, 6.94], [-6.52, 1.701, 7.312], [-11.534, -3.302, 7.31], [-11.018, 1.032, 8.05], [-4.028, 1.285, 8.011], [-10.05, -1.262, 8.011], [-1.026, 2.49, 7.869], [-7.066, -0.016, 7.87], [-3.108, -1.03, 8.05], [-7.554, -1.738, 8.636], [-2.582, 3.373, 8.636], [-1.46, 0.888, 8.992], [-8.498, 0.82, 8.993], [-5.961, 0.223, 9.473], [-11.146, -4.558, 9.594], [-7.12, 2.866, 9.595], [-10.082, 1.654, 9.596], [-2.006, -0.817, 9.596], [-12.173, -1.861, 9.473], [-4.518, 2.408, 10.194], [-9.612, -2.408, 10.194], [-10.558, 0.057, 10.516], [-3.471, -0.029, 10.518], [-2.956, 4.367, 11.115], [-8.044, -0.414, 11.028], [-2.012, 2.082, 11.042], [-5.051, 0.829, 11.064], [-11.102, -1.657, 11.06], [-7.151, -2.709, 11.148], [-11.62, -3.349, 11.716], [-6.626, 1.658, 11.675], [-5.549, -0.794, 11.954], [-12.566, -0.853, 11.94], [-10.035, -1.494, 12.732], [-3.035, -1.2, 12.722], [-11.095, 1.195, 12.713], [-14.16, -0.021, 12.69], [-6.06, -2.493, 12.714], [-4.187, 1.447, 12.701], [-8.539, 0.741, 13.226], [-1.582, 0.865, 13.219], [-2.522, 3.296, 13.486], [-7.547, -1.689, 13.622], [-6.818, 2.734, 14.098], [-12.132, -2.058, 14.072], [-6.065, 0.37, 14.051], [-9.03, -0.74, 14.069], [-2.934, 1.66, 14.076], [-11.116, -4.412, 14.131], [-3.676, 0.243, 14.883], [-10.6, -0.035, 14.801], [-4.486, 1.34, 16.37], [-2.659, -0.51, 16.345], [-2.786, 3.012, 16.408], [-6.203, -0.377, 16.631], [-6.553, 2.842, 16.065], [-9.694, -0.569, 16.406], [-7.821, -2.02, 16.361], [-8.068, 1.142, 16.512], [-11.42, -2.187, 16.624], [-9.425, -3.767, 16.29], [-13.28, -3.624, 16.493], [-13.512, 0.028, 16.003], [-4.606, 2.89, 18.147], [-2.785, 1.242, 18.174], [-0.937, -0.384, 18.154], [-6.283, 1.3, 18.161], [-4.409, -0.453, 18.136], [-9.811, 1.21, 18.147], [-7.982, -0.446, 18.206], [-6.098, -2.101, 18.164], [-11.491, -0.419, 18.156], [-9.59, -2.156, 18.158], [-13.226, -1.98, 18.141], [-11.292, -3.813, 18.194], [-4.52, 1.225, 19.951], [-2.666, -0.427, 19.951], [-2.841, 2.876, 19.951], [-6.199, -0.427, 19.951], [-6.373, 2.876, 19.951], [-9.731, -0.427, 19.951], [-7.878, -2.078, 19.951], [-8.052, 1.225, 19.951], [-11.41, -2.078, 19.951], [-9.557, -3.729, 19.951], [-13.09, -3.729, 19.951], [-13.264, -0.427, 19.951], [-4.607, 2.876, 21.684], [-2.753, 1.225, 21.684], [-0.9, -0.426, 21.684], [-6.286, 1.225, 21.684], [-4.432, -0.426, 21.684], [-9.819, 1.225, 21.684], [-7.965, -0.426, 21.684], [-6.112, -2.078, 21.684], [-11.498, -0.426, 21.684], [-9.644, -2.078, 21.684], [-13.177, -2.078, 21.684], [-11.323, -3.729, 21.684]]}, "run_times": ["search of a film's placings with PET-MAD (108 atoms): 145 s on 16 vCPUs (AMD EPYC).", "r²SCAN+rVV10 relaxation of a slab (108 atoms): 261 s on 60 vCPUs (AMD EPYC).", "r²SCAN+rVV10 relaxation of a slab, 4 runs (48 to 60 atoms): 68 to 1,717 s each on 16 vCPUs (AMD EPYC, Intel Xeon).", "r²SCAN+rVV10 levels of a slab (108 atoms): 126 s on 60 vCPUs (Intel Xeon)."]}